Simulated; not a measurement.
{"formula": "Ag2FeF5", "space_group": "Immm", "property": "magnetocrystalline anisotropy and orbital moments", "method": {"name": "r²SCAN with spin–orbit coupling, in the projected form, by second variation, without the spins' canting", "program": "dft", "known_error": "On insulators with first-row d³ or high-spin d⁵ ions in our tests, it missed the measured anisotropy by up to 0.35 meV per magnetic atom. On eight of those in the DFT code, second variation missed by up to 0.13 meV, which was half of that crystal's measured value, and gave the wrong sign for one with a tiny anisotropy. r²SCAN has no unique form for spins that can tilt. On 60 random magnets with small cells, in the DFT code but with older PAW data and coarser k-meshes, the spin–orbit part in its multicollinear form, which we trust less, differed from the projected form's by a median of 21%, and had the other sign for 6."}, "notes": ["The anisotropy is for 0 K, and includes the dipolar energy. We haven't tested the orbital moments against measurements.", "An element's sites are numbered as they come in the structure.", "The remaining notes are on the crystal's structure and ground state.", "In our tests on five chlorides and bromides, the gap in r²SCAN with a U was up to 1.5 eV too narrow. We have tested no fluoride, whose gap may be several eV too narrow.", "r²SCAN+U can choose the wrong magnetic order, or give one to a crystal that really has none."], "structure": {"cell": {"a": 3.91, "b": 5.593, "c": 10.06}, "sites": [["Ag", "4i", 0, 0, 0.3527], ["Fe", "2a", 0, 0, 0], ["F", "2b", 0, 0.5, 0.5], ["F", "8l", 0, 0.2433, 0.1355]], "relaxed_in": "r²SCAN+U (U = 2.5 eV on Fe)", "starting_structure": "a calculated one from the Alexandria database"}, "values": {"anisotropy_constant_MJ_per_m3": 0.075, "anisotropy_energy_meV_per_magnetic_atom": 0.051, "easy_axis": "[0.04 1 0]", "hard_axis": "[1 −0.02 0]", "direction_is_clear_of_the_known_error": false, "orbital_moments_μB": {"spins along [0.04 1 0]": {"Fe": 0.014}, "spins along c": {"Fe": 0.013}}}, "ground_state": {"method": "r²SCAN+U", "program": "dft", "energy_above_hull_meV_per_atom": 0, "magnetic_order": "antiferromagnetic"}, "notes_on_the_results": {"notes": ["In the calculated order, spins are opposed in all of the Fe–Fe pairs at 3.91 Å and in all at 5.59 Å. The real crystal's pattern can be another.", "Spin–orbit coupling is added to the collinear state by second variation. In r²SCAN the spin moments within atomic spheres are Fe ±3.98, F2 ±0.11 μB. This calculation leaves out the U, so its moments and gap differ from the ground state's. Without spin–orbit coupling, and on a rough k-mesh, the gap is about 1.6 eV.", "The easiest direction comes out as [0.04 1 0]. Spins along c cost 0.051 meV per magnetic atom more, and along [1 −0.02 0], the hardest, 0.143. The barrier between the first two is K = 0.075 MJ/m³. In our tests on insulators semilocal functionals have missed by as much as this K, so which direction is easiest is in some doubt. The order has less symmetry than the crystal, and this is for the domain whose spins are reversed by the shortest step along [1 −1 −1] and kept by that along [1 1 −1].", "In meV per magnetic atom, the energy along c less that along [0.04 1 0] is made of +0.059 from spin–orbit coupling in second variation and −0.008 from the dipolar fields between the atoms (without a sample's shape). Half the change in each element's spin–orbit energy is Ag +0.022, Fe +0.041, F −0.003. That splits what two elements cause together equally between them, and would add up to the first part if second order were exact.", "Orbital moments are means over a site's atoms, projected on orthogonalised (Löwdin) atomic orbitals, in second variation, and positive where parallel to the atom's spin.", "The dipolar part is summed over the spin density of the run without spin–orbit coupling. It leaves out each atom's field on itself, taking an atom to be all the points that lie nearest to it.", "In its projected form, r²SCAN sees the spin density only along the direction that is being tested, so a tilt of the spins away from that direction has no exchange field. Symmetry lets the spins cant when they lie along some of these directions. The projected form leaves out the energy of that canting, which can exceed the whole anisotropy, and reverse its sign. Second variation in the multicollinear form, which includes canting but can also give an ion a false anisotropy, above all one of spin ½, would make the whole energy along c less that along [0.04 1 0] +0.076 meV per magnetic atom, in place of +0.051.", "The finest k-mesh has 192 points, with a smearing of 0.05 eV. The directions are compared by their free energies at that smearing. The PAW data and the cutoff, of 627 eV, are the defaults of the DFT code.", "The remaining notes are on the crystal's structure and ground state.", "The crystal's relaxation began in space group C2/c with 16 atoms in the primitive cell, and ended within 0.03 Å of the higher symmetry of space group Immm."]}, "run_times": {"this_property": ["r²SCAN single point (32 atoms, 24 k-points, spin-polarised): 33 s on 8 vCPUs (Intel Xeon).", "NumPy and SciPy, dipolar sum over the spin density: 19 s on 8 vCPUs (Intel Xeon).", "r²SCAN single point with force-theorem magnetic anisotropy, continued from the converged state, 3 runs (32 atoms, 24 k-points, spin-polarised): from 2.4 min to 12 min (192-point k-mesh for the non-self-consistent bands) on 8 vCPUs (Intel Xeon), summing to 23 min.", "Together these used 3.1 vCPU-hours."]}}